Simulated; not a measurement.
{"formula": "C4H10BaN8O6", "space_group": "P-1", "property": "band gap under pressure", "method": {"name": "r²SCAN+rVV10, from cells of slightly less and more volume with the shape and atoms relaxed, at 0 K", "program": "dft", "known_error": "In our tests of r²SCAN on nine mostly stiff crystals without moments, the gap's dE/d ln V was on average 1.0 eV from the measured one and its dE/dP 7 meV per GPa, though a soft crystal's error per GPa can be many times that."}, "notes": ["Its molecules, chains or layers are only weakly bound to one another, so the modulus, and any slope per GPa, is rough.", "The remaining notes are on the crystal's structure and ground state.", "The gap in r²SCAN+rVV10 is typically 20 to 30% too narrow, by our tests."], "caution": "Some of these results are doubtful; see the notes after them.", "values": {"gap_slope_with_pressure_meV_per_GPa": 30.0, "gap_slope_with_log_volume_eV": -0.64, "least_direct_gap_slope_with_log_volume_eV": -0.65, "hydrostatic_bulk_modulus_GPa": 21.2}, "structure": {"cell": {"a": 7.588, "b": 7.676, "c": 12.245, "alpha": 62.3, "beta": 76.57, "gamma": 64.36}, "sites": [["Ba", "2i", 0.1937, 0.2068, 0.4752], ["C", "2i", 0.0321, 0.7005, 0.0495], ["C", "2i", 0.0771, 0.2302, 0.7824], ["C", "2i", 0.4105, 0.3711, 0.9101], ["C", "2i", 0.4599, 0.7032, 0.2532], ["O", "2i", 0.0001, 0.8954, 0.6536], ["O", "2i", 0.1878, 0.5448, 0.5143], ["O", "2i", 0.1831, 0.1363, 0.7167], ["O", "2i", 0.3426, 0.7923, 0.3196], ["O", "2i", 0.4459, 0.1826, 0.276], ["O", "2i", 0.4403, 0.8061, 0.5104], ["N", "2i", 0.0839, 0.5913, 0.2443], ["N", "2i", 0.1485, 0.5531, 0.1387], ["N", "2i", 0.1132, 0.1574, 0.908], ["N", "2i", 0.2776, 0.9464, 0.0725], ["N", "2i", 0.27, 0.9818, 0.9626], ["N", "2i", 0.2969, 0.5133, 0.8184], ["N", "2i", 0.3755, 0.4693, 0.7154], ["N", "2i", 0.435, 0.7709, 0.1287], ["H", "2i", 0.0451, 0.7127, 0.9568], ["H", "2i", 0.1085, 1.0199, 0.3087], ["H", "2i", 0.0849, 0.7796, 0.7209], ["H", "2i", 0.2513, 0.6289, 0.4425], ["H", "2i", 0.2494, 0.5113, 0.5879], ["H", "2i", 0.3739, 0.3016, 0.2041], ["H", "2i", 0.3885, 0.3616, 1.0026], ["H", "2i", 0.4131, 0.6898, 0.5837], ["H", "2i", 0.4246, 0.7922, 0.4377], ["H", "2i", 0.4315, 0.9045, 0.7511]], "relaxed_in": "r²SCAN+rVV10", "starting_structure": "a measured one from the Crystallography Open Database"}, "ground_state": {"method": "r²SCAN+rVV10", "program": "dft", "energy_above_hull_meV_per_atom": 249, "band_gap_eV": 2.21, "magnetic_order": "none"}, "notes_on_the_results": {"notes": ["With 2% less and more volume (steps of 0.02 in ln V), and the shape and atoms relaxed, the pressure changes by +0.47 and −0.38 GPa, which is a bulk modulus of 21.2 GPa. Each 1% of volume changes a by 0.24%, b by 0.40% and c by 0.13%, and the angles too.", "The r²SCAN+rVV10 gap changes by +15 meV when squeezed and by −11 meV when stretched, so dE/d ln V is −0.64 eV and dE/dP is 30.0 meV per GPa.", "The gap stays direct, so the least direct gap has nearly the same slope.", "A slope of under 1 eV in the volume is within the method's error, so even its sign is unsure.", "The remaining notes are on the crystal's structure and ground state.", "The crystal's relaxation moved far from the starting structure."]}, "run_times": {"this_property": ["r²SCAN+rVV10 relaxation in a fixed cell, 11 runs (58 atoms, 75 k-points): from 32 s (1 step) to 1.9 min (9 steps) on 16 vCPUs (AMD EPYC), summing to 14 min.", "r²SCAN+rVV10 single point with band energies, 3 runs (58 atoms, 18 k-points): from 17 s (bands at 38 k-points) to 20 s (bands at 37 k-points) on 16 vCPUs (AMD EPYC), summing to 55 s.", "Together these used 4.0 vCPU-hours."]}}